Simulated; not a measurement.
{"formula": "Zr3Pt4Sb4", "space_group": "I-42m", "property": "lattice thermal conductivity", "of": {"temperature_K": 300}, "method": {"name": "the phonons' Boltzmann equation with three-phonon, four-phonon and isotope scattering, and wave-like tunnelling between branches, on forces from r²SCAN", "program": "The DFT code, phono3py 4.13 and FourPhonon 1.3, with our own scripts for the force constants", "known_error": "In our test of r²SCAN near 300 K on 44 crystals that are bonded in three dimensions, it lay typically 13% above single crystals' measured values and 50% above polycrystals', and one in ten was off by a factor of 2."}, "notes": ["The crystal is taken as perfectly ordered, and any mixing of its elements on one kind of site, as in a solid solution, would usually lower the conductivity, and greatly if their masses differ widely.", "The conductivity is a mean over directions, for the perfect lattice as it is at 0 K, whether or not that survives to this temperature.", "The force constants were fitted to the forces in 126 randomly displaced supercells, with Born charges found by perturbation theory with r²SCAN.", "The strongest bonds set the cubic forces' share, which says little of a loosely held atom.", "The carriers' medians are weighted by the heat that each mode carries, and that of the free path needn't be the product of the other two. These medians follow whichever modes still carry the heat, so more scattering can raise them.", "Branches are counted from the lowest at each wavevector.", "The phonons' mesh has 810 wavevectors, and a listed mode's share of the heat is that of all its equivalent wavevectors together. The modes nearest Γ also stand for the longer waves that the mesh misses, so their shares, and those of the lowest frequencies, depend on the mesh.", "Tunnelling between branches is in the conductivity, and is left out of the shares of the heat and of the medians.", "The grains' walls are taken to scatter every phonon. The values by axis within one grain include tunnelling.", "An element's sites are numbered in the order in which the structure lists them.", "Wavevectors q are in the reciprocal axes of the conventional cell.", "The values leave out spin–orbit coupling.", "The remaining notes are on the crystal's structure and ground state.", "The gap in r²SCAN is typically 20 to 30% too narrow, by our tests.", "With spin–orbit coupling a gap in r²SCAN is usually too narrow, so it needn't be nearer the real one than the gap without."], "structure": {"cell": {"a": 6.381, "c": 12.537}, "sites": [["Zr", "2a", 0, 0, 0], ["Zr", "4d", 0, 0.5, 0.25], ["Pt", "8i", 0.2355, 0.2355, 0.1307], ["Sb", "4c", 0, 0.5, 0], ["Sb", "4e", 0, 0, 0.2659]], "relaxed_in": "r²SCAN", "starting_structure": "a calculated one from the Open Quantum Materials Database"}, "values": {"conductivity_W_per_m_K": 8.0, "conductivity_by_axis_W_per_m_K": {"a": 8.1, "b": 8.1, "c": 7.6}, "isotopically_pure_conductivity_W_per_m_K": 8.0, "conductivity_in_100_nm_grains_W_per_m_K": 4.0, "conductivity_by_axis_within_one_100_nm_grain_W_per_m_K": {"a": 4.2, "b": 4.2, "c": 3.7}, "frequency_below_which_heat_is_carried_in_100_nm_grains_cm-1": {"50%": 56, "90%": 137}, "percent_of_heat_by_the_lowest_three_branches_in_100_nm_grains": 67, "lattice_thermal_diffusivity_mm2_per_s": 4.7, "isochoric_heat_capacity_MJ_per_m3_K": 1.71, "heat_carriers": {"median_free_path_nm": 100, "median_speed_km_per_s": 2.1, "median_lifetime_ps": 34, "percent_of_heat_capacity_that_carries_half_the_heat": 0.94}, "frequency_below_which_heat_is_carried_cm-1": {"50%": 42, "90%": 91}, "percent_of_heat_by_frequency_cm-1": {"0 to 20": 14, "20 to 40": 32, "40 to 60": 27, "60 to 80": 12, "80 to 100": 7, "100 to 120": 2, "120 to 140": 2, "over 140": 5}, "percent_of_heat_by_branch": {"1": 30, "2": 24, "3": 28, "4": 3, "5": 2, "6": 2, "7 to 33": 11}, "modes_that_carry_the_most_heat": [{"branch": 3, "at": "q = (1/9, 0, 0)", "equivalent_wavevectors": 4, "frequency_cm-1": 24, "speed_km_per_s": 4.1, "lifetime_ps": 140, "percent_of_heat": 4.7}, {"branch": 3, "at": "q = (1/9, 0, 1/5)", "equivalent_wavevectors": 8, "frequency_cm-1": 34, "speed_km_per_s": 4.2, "lifetime_ps": 65, "percent_of_heat": 3.6}, {"branch": 1, "at": "q = (1/9, 0, 1/5)", "equivalent_wavevectors": 8, "frequency_cm-1": 16, "speed_km_per_s": 2.1, "lifetime_ps": 210, "percent_of_heat": 2.9}, {"branch": 3, "at": "q = (0, 0, 1/5)", "equivalent_wavevectors": 2, "frequency_cm-1": 22, "speed_km_per_s": 4.1, "lifetime_ps": 180, "percent_of_heat": 2.6}, {"branch": 2, "at": "q = (1/9, 0, 0)", "equivalent_wavevectors": 4, "frequency_cm-1": 15, "speed_km_per_s": 2.5, "lifetime_ps": 220, "percent_of_heat": 2.5}, {"branch": 1, "at": "q = (1/9, 0, 0)", "equivalent_wavevectors": 4, "frequency_cm-1": 14, "speed_km_per_s": 2.4, "lifetime_ps": 210, "percent_of_heat": 2.4}, {"branch": 2, "at": "q = (1/9, 0, 1/5)", "equivalent_wavevectors": 8, "frequency_cm-1": 19, "speed_km_per_s": 2.4, "lifetime_ps": 110, "percent_of_heat": 2.0}, {"branch": 3, "at": "q = (2/9, 1/9, 1/5)", "equivalent_wavevectors": 16, "frequency_cm-1": 59, "speed_km_per_s": 3.6, "lifetime_ps": 28, "percent_of_heat": 1.8}], "heat_capacity_weighted_anharmonic_linewidth_percent_of_frequency": 0.51, "cubic_forces_at_classical_thermal_displacements_percent_of_harmonic": 14, "four_phonon_percent_of_heat_carrying_phonons_scattering": 3, "tunnelling_percent_of_conductivity": 1}, "ground_state": {"method": "r²SCAN", "program": "dft", "energy_above_hull_meV_per_atom": 0, "magnetic_order": "none"}, "notes_on_the_results": {"notes": ["The conductivity would be 4% higher without four-phonon scattering, and unchanged in the relaxation-time approximation.", "Our own correction for the longest sound waves, which phono3py's mesh samples poorly, gives 12% of the conductivity.", "By the fitted force constants, the lowest optical mode at Γ is 91 cm⁻¹, with 67% of its kinetic energy on Pt and 31% on Sb (25% on Sb1); and the lowest mode of the waves that double the cell, at the zone-boundary point q = (0, 0, 1), is 53 cm⁻¹, moving the atoms mostly perpendicular to c, with 55% of its kinetic energy on Pt, 29% on Sb (20% on Sb2) and 16% on Zr (15% on Zr2). A mode can be low because its atoms are heavy, so these shares needn't show which atom is held most loosely.", "A separate calculation of its harmonic spectrum, by frozen waves, found no imaginary mode at its own wavevectors."]}, "run_times": {"this_property": ["Drawing of randomly displaced supercells: 1 s on 4 vCPUs (AMD EPYC).", "r²SCAN single point, 118 runs: from 7 s (33 atoms, 12 k-points) to 41 s (55 atoms, 16 k-points) on 16 vCPUs (AMD EPYC), summing to 38 min.", "r²SCAN single point, 12 runs (33 atoms, 9 k-points): 19 to 38 s each on 4 vCPUs (AMD EPYC), summing to 5.1 min.", "r²SCAN DFPT permittivity and Born charges with their ground state (11 atoms, 75 k-points, further k-points of its own for the field's response): 32 s on 16 vCPUs (AMD EPYC).", "phono3py and FourPhonon, phonon Boltzmann transport with three-phonon scattering and randomly sampled four-phonon processes, after a fit of force constants to given forces (11 atoms, 810 three-phonon q-points): 3.3 min on 16 vCPUs (AMD EPYC).", "Together these used 12 vCPU-hours."]}}